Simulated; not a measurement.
{"formula": "YCo(CN)6", "space_group": "P6_3/mmc", "property": "lattice thermal conductivity", "of": {"temperature_K": 600}, "method": {"name": "the phonons' Boltzmann equation with three-phonon, four-phonon and isotope scattering, and wave-like tunnelling between branches, on forces from r²SCAN", "program": "The DFT code, phono3py 4.13 and FourPhonon 1.3, with our own scripts for the force constants", "known_error": "In our tests near 300 K, some in PBEsol, crystals that were too anharmonic for this method or had imaginary modes came out at 0.3 to 4 times the measured value."}, "notes": ["The crystal is taken as perfectly ordered, and any mixing of its elements on one kind of site, as in a solid solution, would usually lower the conductivity, and greatly if their masses differ widely.", "Wavevectors q are in the reciprocal axes of the conventional cell.", "The remaining notes are on the crystal's structure and ground state.", "The gap in r²SCAN is typically 20 to 30% too narrow, by our tests.", "r²SCAN puts the magnetic metals Cr, Fe and Co too low in energy beside many of their compounds, so this crystal's energy above the hull may be too high."], "caution": "Some of these results are doubtful; see the notes after them.", "values": {"conductivity_W_per_m_K": null}, "structure": {"cell": {"a": 7.413, "c": 13.001}, "sites": [["Y", "2c", "1/3", "2/3", 0.25], ["Co", "2a", 0, 0, 0], ["C", "12k", 0.1183, 0.2366, 0.0833], ["N", "12k", 0.191, 0.382, 0.136]], "relaxed_in": "r²SCAN", "starting_structure": "a calculated one from the Materials Cloud three-dimensional crystals database, as copied in the data set Massive Atomic Diversity"}, "ground_state": {"method": "r²SCAN", "program": "dft", "energy_above_hull_meV_per_atom": 235, "magnetic_order": "none"}, "notes_on_the_results": {"notes": ["The conductivity isn't settled, since the calculation gives its phonons a mean width of 42.8% of their frequencies, counting none as over 100%, which is too wide for the method, whose limit is 8%. That width may be the method's error, since the crystal has stiff bonds, with phonons up to 2261 cm⁻¹, and where such bonds swing, as in a molecular ion, this method can overstate four-phonon scattering. Without four-phonon scattering, whose calculated rates are unsure once they are so high, the mean width would be 5.0%. The fitted force constants give no imaginary phonon.", "The solution itself came to 0.89 W/(m K), as a mean over directions. That and the figures below may be far off, and count as no values. In our tests, crystals that were too anharmonic mostly came out at 0.4 to 0.9 times their measured conductivities, but CuI at 4 times. The force constants were fitted to the forces in 46 randomly displaced supercells, with Born charges found by perturbation theory with r²SCAN.", "By direction, the solution came to 0.79 W/(m K) in the plane of a and b, and 1.07 along c.", "The heat capacity is 1.55 MJ/(m³ K). In displacements as large as classical thermal motion's, the cubic forces are 20% of the harmonic ones. The strongest bonds set that figure, which says little of a loosely held atom. Over all the modes, most of which carry little heat, the phonons' widths are on average 42.8% of their frequencies, and would be 5.0% without four-phonon scattering. Four-phonon collisions make 70% of the scattering of those that carry the heat.", "Half of the heat is carried by phonons below 46 cm⁻¹, and nine tenths below 123, in a spectrum that reaches 2261 and whose widest gap runs from 600 to 2208. Half is carried by free paths of over 2.3 nm, in modes that hold 0.73% of the heat capacity. Half is carried by phonons that are faster than 3.9 km/s, and half by those that live longer than 0.68 ps. These medians follow whichever modes still carry the heat, so more scattering can raise them.", "By frequency, 39% of the heat is carried below 40 cm⁻¹, and from there, in steps of 20 cm⁻¹, the shares are 27, 12, 9, 3, 2, 1 and 2%, with 5% above 180. By branch, counted from the lowest at each wavevector, the first 6 carry 32, 12, 9, 14, 5 and 5%, and the other 78 together 23%.", "These are the 8 modes with the largest shares of the heat on this mesh of 245 wavevectors, each with its number of equivalent wavevectors, its frequency, speed and lifetime, and their joint share: branch 1 at q = (1/7, 0, 1/5), ×12, 22 cm⁻¹, 3.9 km/s, 3.7 ps, 10.7%; branch 1 at q = (1/7, 0, 2/5), ×12, 33 cm⁻¹, 4.6 km/s, 2.8 ps, 9.2%; branch 4 at q = (1/7, 0, 0), ×6, 45 cm⁻¹, 5.8 km/s, 1.2 ps, 4.9%; branch 4 at q = (0, 0, 1/5), ×2, 36 cm⁻¹, 6.9 km/s, 3.7 ps, 4.8%; branch 3 at q = (1/7, 0, 0), ×6, 36 cm⁻¹, 4.5 km/s, 1.4 ps, 3.6%; branch 5 at q = (1/7, 0, 2/5), ×12, 57 cm⁻¹, 5.2 km/s, 0.95 ps, 3.5%; branch 2 at q = (1/7, 0, 1/5), ×12, 30 cm⁻¹, 4.3 km/s, 0.74 ps, 2.7%; branch 2 at q = (2/7, 1/7, 2/5), ×24, 57 cm⁻¹, 4.3 km/s, 0.47 ps, 2.4%. The modes nearest Γ also stand for the longer waves that the mesh misses, so their shares, and those of the lowest frequencies, depend on the mesh. The four-phonon rates are sampled at random, so the lifetime and share of a mode that is scattered mostly that way can be far off.", "It would be 104% higher without four-phonon scattering, the same with one isotope of each element, and the same by relaxation times, which treat every collision as resisting the flow. Tunnelling between modes gives 70% of it, or 0.62 W/(m K), which is left out of the shares of the heat above. Our own correction for the longest sound waves, which phono3py's mesh samples poorly, gives 4% of the conductivity. In grains of 100 nm, whose walls scatter every phonon, it is 0.87 W/(m K), or 98% as much. Of the heat in those grains, tunnelling aside, half is carried below 49 cm⁻¹ and nine tenths below 128, and the lowest three branches carry 52%. With the bulk crystal's tunnelling, the conductivity within such a grain is 0.78 W/(m K) along a, 0.78 along b and 1.05 along c. Tunnelling isn't calculated again for the mean values without four-phonon scattering, with one isotope of each element and in grains, but is held at 0.62 W/(m K).", "By the fitted force constants, the lowest optical mode at Γ is 27 cm⁻¹, moving the atoms mostly perpendicular to c, with 73% of its kinetic energy on N and 27% on C; and the lowest mode of the waves that double the cell, at M, is 38 cm⁻¹, moving the atoms mostly perpendicular to c, with 29% of its kinetic energy on N, 27% on Y, 23% on C and 20% on Co. Under 40 cm⁻¹ the fit can be off by tens of cm⁻¹, and can hide a weak instability.", "At 600 K its phonons are strongly damped. Heat then also shifts their frequencies, which is left out, and can change the value by a third or more. The widths and the four-phonon share may be too high, and the conductivity too low, since the crystal has stiff bonds, with phonons up to 2261 cm⁻¹, and where such bonds swing, as in a molecular ion, this method can overstate four-phonon scattering.", "A separate calculation of its harmonic spectrum, by frozen waves, found no imaginary mode at its own wavevectors."]}, "run_times": {"this_property": ["Drawing of randomly displaced supercells: 2 s on 4 vCPUs (Intel Xeon).", "r²SCAN single point, 48 runs: from 9 s (112 atoms, 1 k-point) to 39 s (140 atoms, 4 k-points) on 16 vCPUs (AMD EPYC), summing to 14 min.", "r²SCAN single point, 2 runs (84 atoms, 1 k-point): 20 s each on 4 vCPUs (AMD EPYC).", "r²SCAN DFPT permittivity and Born charges with their ground state (28 atoms, 18 k-points, further k-points of its own for the field's response): 19 s on 16 vCPUs (AMD EPYC).", "phono3py and FourPhonon, phonon Boltzmann transport with three-phonon scattering and randomly sampled four-phonon processes, after a fit of force constants to given forces (28 atoms, 245 three-phonon q-points): 4.8 min on 16 vCPUs (Intel Xeon).", "Together these used 5.1 vCPU-hours."]}}